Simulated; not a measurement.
{"formula": "Ba6Ge5N2", "space_group": "Pmmn", "property": "surface energy and work function", "of": {"face": "(0 1 1)", "terminations": ["Ge, with N at 0.32 Å beneath it as cut", "Ge, with Ge at 0.23 Å and BaGe at 0.41 Å beneath it as cut"]}, "method": {"name": "r²SCAN on a slab", "program": "dft", "known_error": "In our r²SCAN tests, work functions were 0.2 eV too low on average and up to 0.7 (37 faces of 16 crystals), and five elements' mean surface energies within 21% of measurement; compounds' are untested."}, "notes": ["The surface stress is rough: in our test on one face of a metal, it went from 0.8 to 1.9 N/m with the mesh and the thickness.", "The slab's two sides differ, so its energy and stress are their means, and any pair of numbers is in the order of the terminations.", "The slab is bare and stoichiometric. A learned potential (PET-OMat) chose its cut and starting positions, from which r²SCAN relaxed it, with its middle held. A reconstruction may have been missed, and no other thickness was tried."], "values": {"mean_surface_energy_J_per_m2": 0.71, "work_function_eV": [2.61, 2.96], "mean_tensile_surface_stress_averaged_over_directions_N_per_m": 0.3, "outer_atoms_move_out_from_slab_middle_A": [{"Ge": -0.19}, {"Ge": -0.2}]}, "structure": {"origin_choice": 2, "cell": {"a": 4.184, "b": 18.941, "c": 9.666}, "sites": [["Ba", "2a", 0.25, 0.25, 0.2453], ["Ba", "2b", 0.25, 0.75, 0.1556], ["Ba", "4e", 0.25, 0.0669, 0.8872], ["Ba", "4e", 0.25, 0.6105, 0.4645], ["Ge", "2a", 0.25, 0.25, 0.5907], ["Ge", "4e", 0.25, 0.0575, 0.2597], ["Ge", "4e", 0.25, 0.6175, 0.8464], ["N", "4e", 0.25, 0.17, 0.7082]], "relaxed_in": "r²SCAN", "starting_structure": "a calculated one from the Materials Project", "slab": {"atoms": 52, "thickness_A": 17.2, "surface_cell": {"a": 4.18, "b": 21.27, "gamma": 90.0}}}, "ground_state": {"method": "r²SCAN", "program": "dft", "energy_above_hull_meV_per_atom": 0, "magnetic_order": "none"}, "notes_on_the_results": {"notes": ["The cut breaks 14.6 Ba–Ge (3.34 to 3.75 Å) and 3.4 Ba–N (2.61 to 2.90 Å) bonds per nm², besides 2.2 Ba–Ge (3.90 Å) contacts, for the two new faces together.", "Another cut of this face gives 0.66 J/m², as the mean of its two sides.", "Another cut of this face gives 0.73 J/m²."]}, "run_times": {"this_property": ["The learned potential PET-OMat, first guess at the structure, which DFT may not use (26 atoms): 10 s on 4 vCPUs (AMD EPYC).", "The learned potential PET-OMat, screening and relaxations of candidate slabs, 3 runs (at most 112 atoms): from 43 s (1 face) to 6.0 min (13 faces) on 16 vCPUs, summing to 9.0 min.", "r²SCAN relaxation in a fixed cell, 6 runs (cell with vacuum): from 43 s (26 atoms, 36 k-points, 6 steps) to 3.3 min (52 atoms, 18 k-points, 7 steps) on 16 vCPUs (AMD EPYC), summing to 11 min.", "r²SCAN single point, 9 runs: from 34 s (26 atoms, 78 k-points, cell with vacuum) to 2.5 min (52 atoms, 39 k-points, cell with vacuum) on 16 vCPUs (AMD EPYC), summing to 11 min.", "Together these used 8.3 vCPU-hours.", "These runs were for 6 cuts of its faces together."]}}